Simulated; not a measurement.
{"formula": "NaLi3Pa2Se6", "space_group": "C2/m", "property": "band gap", "method": {"name": "HSE06, without phonons or spin–orbit coupling", "program": "dft", "known_error": "We have no test on such magnets, and in our tests on four magnetic dioxides of actinides HSE06 missed the measured gap by 0.3 eV on average."}, "notes": ["Whether the gap is direct is judged in the zone of the magnetic cell, which is twice as large as the crystal's primitive cell and folds its bands.", "Spin–orbit coupling, which is left out, splits a partly filled f shell, and may change this gap markedly.", "The remaining notes are on the crystal's structure and ground state.", "Few compounds of Pa have been made, so a missing competing phase is likelier than usual.", "A partly filled 5f shell has several states in r²SCAN, and a calculation can end in one that is up to 0.1 eV per atom above the lowest, with another gap and another ranking of the magnetic orders.", "r²SCAN puts the filled 5f levels of protactinium too high and the empty ones too low, so the real gap may be much wider than r²SCAN's.", "r²SCAN can choose the wrong magnetic order, or give one to a crystal that really has none."], "caution": "The crystal's structure or ground state is in some doubt; see the notes after the results.", "structure": {"cell": {"a": 17.386, "b": 4.174, "c": 8.183, "beta": 101.97}, "sites": [["Na", "2a", 0, 0, 0], ["Li", "2c", 0, 0, 0.5], ["Li", "4i", 0.3412, 0, 0.164], ["Pa", "4i", 0.3425, 0, 0.6791], ["Se", "4i", 0.1685, 0, 0.5759], ["Se", "4i", 0.1747, 0, 0.0913], ["Se", "4i", 0.5018, 0, 0.7376]], "relaxed_in": "r²SCAN", "starting_structure": "a calculated one from the Alexandria database"}, "values": {"band_gap_eV": 1.92, "gap_type": "indirect, but nearly direct", "least_direct_gap_eV": 1.94, "band_gap_with_spin_orbit_eV": null}, "ground_state": {"method": "r²SCAN", "program": "dft", "energy_above_hull_meV_per_atom": 42, "band_gap_eV": 0.64, "band_gap_with_spin_orbit_eV": 0.49, "magnetic_order": "antiferromagnetic"}, "notes_on_the_results": {"notes": ["HSE06 with spin–orbit coupling isn't set up here for magnets. The change that the coupling makes in r²SCAN would leave a gap of 1.78 eV, but what it does to this partly filled shell there needn't hold in HSE06.", "The remaining notes are on the crystal's structure and ground state.", "The ground state's moments on protactinium are the spins alone, without the orbital moments that spin–orbit coupling brings. The real moments on protactinium, and their order, may be quite different, or they may vanish.", "Against the structure on which the magnetic orders were first compared, the lowest one's relaxation strains the crystal by up to 2.9% and shifts atoms by up to 0.05 Å.", "The ground state's band edges weren't searched for again with spin–orbit coupling, so its gap with that may be too wide."]}, "run_times": {"this_property": ["HSE06 single point with band energies, 2 runs (24 atoms, 18 k-points, bands at 6 k-points, spin-polarised): 16 to 19 min each on 32 vCPUs (Intel Xeon).", "PBEsol+U single point, with its SCF unconverged (24 atoms, 6 k-points, spin-polarised): 9.2 min on 4 vCPUs (Intel Xeon).", "PBEsol+U single point, 2 runs (24 atoms, 6 k-points, spin-polarised): 47 s to 11 min each on 4 vCPUs (Intel Xeon).", "PBEsol+U search for the lowest filling of the orbitals (24 atoms, 6 k-points, spin-polarised, light settings): 9.9 min on 4 vCPUs (Intel Xeon).", "Together these used 20 vCPU-hours."]}}